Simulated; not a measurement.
{"formula": "Sn2GeI6", "space_group": "P-31m", "property": "Mössbauer parameters", "of": {"nucleus": "119Sn"}, "method": {"name": "r²SCAN+rVV10", "program": "dft", "known_error": "In our tests its isomer shifts missed 27 measured ones by 0.12 mm/s on average, and its splittings were typically a quarter off, and too large for tin(II)."}, "notes": ["The parameters are for atoms at rest. Velocities are for the γ ray of 23.87 keV. The splitting has the sign of eQVzz, for the excited level's tabulated quadrupole moment Q of −132 mb (Stone, IAEA, INDC(NDS)-0833, 2021).", "The isomer shift is against CaSnO₃ or SnO₂, from the density at the nucleus by a straight line that is fitted to the measured shifts of 27 sites. How well it ranks similar crystals hasn't been tested.", "Spin–orbit coupling is left out, which can move the gradients at and beside Sn and I. In our tests it moved some heavy elements' by next to nothing, and Bi's in Bi₂Se₃ by over half.", "The remaining notes are on the crystal's structure and ground state.", "The gap of a halide in r²SCAN+rVV10 is typically 25 to 35% too narrow, by our tests.", "With spin–orbit coupling a gap in r²SCAN+rVV10 is usually too narrow, so it needn't be nearer the real one than the gap without."], "values": {"sites": {"Sn": {"isomer_shift_mm_per_s": 4.05, "quadrupole_splitting_mm_per_s": -0.08, "Vzz_1e21_V_per_m2": 0.98, "asymmetry": 0, "Vzz_axis": "along c"}}}, "structure": {"cell": {"a": 7.618, "c": 6.999}, "sites": [["Sn", "2c", "1/3", "2/3", 0], ["Ge", "1a", 0, 0, 0], ["I", "6k", 0.3176, 0, 0.2596]], "relaxed_in": "r²SCAN+rVV10", "starting_structure": "a calculated one from the Alexandria database"}, "ground_state": {"method": "r²SCAN+rVV10", "program": "dft", "energy_above_hull_meV_per_atom": 5, "magnetic_order": "none"}, "notes_on_the_results": {"notes": ["By Löwdin's projections, Sn's valence shell holds 1.98 s and 1.69 p electrons, of which the p orbital along the axis of Vzz holds 0.55 electrons, and the two across it 0.57 each on average. These counts move charge from anions to cations, so they compare only between sites with like neighbours, and to about 0.03 electron. In our tests an imbalance of under 0.2 electron followed the gradient poorly. In a few test crystals an s electron was worth about +3.6 mm/s of shift, and a p electron −0.4."]}, "run_times": {"this_property": ["r²SCAN+rVV10 single point with electric field gradients (9 atoms, 150 k-points): 34 s on 4 vCPUs (Intel Xeon).", "r²SCAN+rVV10 single point (9 atoms, 150 k-points): 40 s on 4 vCPUs (Intel Xeon).", "Together these used 4.9 vCPU-minutes."]}}